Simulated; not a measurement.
{"formula": "CeIrIn", "space_group": "P-62m", "property": "Mössbauer parameters", "of": {"nucleus": "193Ir"}, "method": {"name": "r²SCAN", "program": "dft", "known_error": "These runs use the DFT code's usual PAW data, as the ground state did."}, "notes": ["The hyperfine field rests on the calculated magnetic order, leaves out its orbital and dipolar parts, which can be as large, and isn't given as a value. It has hardly been tested at this nucleus, and may be several times off.", "Spin–orbit coupling is left out, which can move the gradients at and beside Ce, Ir and In. In our tests it moved some heavy elements' by next to nothing, and Bi's in Bi₂Se₃ by over half.", "The gradients are those of the magnetic state, whose order, uneven filling of the orbitals or slight distortion can give a site a gradient or an asymmetry that the structure's symmetry forbids.", "The remaining notes are on the crystal's structure and ground state.", "r²SCAN leaves the 4f electron of trivalent Ce at the Fermi level, which can make an insulator a metal. A partly filled 4f shell has several states in r²SCAN, and a calculation can end in one that is up to 0.1 eV per atom above the lowest."], "caution": "The crystal's structure or ground state is in some doubt; see the notes after the results.", "structure": {"cell": {"a": 7.535, "c": 4.002}, "sites": [["Ce", "3f", 0.4129, 0, 0], ["Ir", "1a", 0, 0, 0], ["Ir", "2d", "1/3", "2/3", 0.5], ["In", "3g", 0.7496, 0, 0.5]], "relaxed_in": "r²SCAN", "starting_structure": "a calculated one from the Materials Project"}, "values": {"sites": {"Ir1": {"isomer_shift_mm_per_s": 0.47, "quadrupole_splitting_mm_per_s": 2.27, "Vzz_1e21_V_per_m2": 14.7, "asymmetry": 0.04, "Vzz_axis": "along c", "contact_hyperfine_field_T": null}, "Ir2": {"isomer_shift_mm_per_s": 1.79, "quadrupole_splitting_mm_per_s": 5.89, "Vzz_1e21_V_per_m2": 38.2, "asymmetry": 0.02, "Vzz_axis": "along c", "contact_hyperfine_field_T": null}}, "mean_isomer_shift_mm_per_s": 1.35}, "ground_state": {"method": "r²SCAN", "program": "dft", "energy_above_hull_meV_per_atom": 0, "magnetic_order": "antiferromagnetic", "kind_of_order_is_decided_in_this_method": false}, "notes_on_the_results": {"notes": ["The parameters are for atoms at rest. Velocities are for the γ ray of 73 keV. The splitting has the sign of eQVzz, for the ground level's tabulated quadrupole moment Q of +751 mb (Stone, IAEA, INDC(NDS)-0833, 2021). A site's number counts its element's sites in the structure's order.", "At Ir1 the calculation gives a contact hyperfine field of size 1.7 T.", "At Ir2 the calculation gives a contact hyperfine field of zero.", "By Löwdin's projections in the DFT code, Ir1's d orbitals hold 8.15 electrons, and dxy + dx²−y² − (dxz + dyz)/2 − dz² is +0.03, with z along the axis of Vzz; Ir2's d orbitals hold 8.05 electrons, and dxy + dx²−y² − (dxz + dyz)/2 − dz² is −0.03, with z along the axis of Vzz. These counts move charge from anions to cations, so they compare only between sites with like neighbours, and to about 0.03 electron. A positive imbalance makes Vzz more positive, but uneven p orbitals, which aren't counted, often outweigh it.", "The isomer shift is against Ir metal, from the density at the nucleus by a straight line that is fitted to the measured shifts of 7 sites. So few sites make the known error itself unsure, and five of them are complex ions, which we calculated in salts of our own choice.", "The remaining notes are on the crystal's structure and ground state.", "The magnetic order is undecided, since the lowest states are too close to rank with confidence. DFT often gives a metal weak moments that the real one lacks, so this one's may not be real.", "Spin–orbit coupling takes the ground state's largest spin moment from 0.45 to 0.26 μB."]}, "run_times": {"this_property": ["r²SCAN single point with electric field gradients (18 atoms, 576 k-points, spin-polarised): 9.1 min on 16 vCPUs (Intel Xeon).", "r²SCAN single point with electric field gradients on a coarser k-mesh as a check (18 atoms, 245 k-points, spin-polarised): 10 min on 16 vCPUs (Intel Xeon).", "r²SCAN single point (18 atoms, 288 k-points, spin-polarised): 4.1 min on 16 vCPUs (AMD EPYC).", "Together these used 6.3 vCPU-hours."]}}